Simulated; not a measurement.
{"formula": "BiMn2O6", "space_group": "P-31m", "property": "altermagnetism and spin splitting", "method": {"name": "r²SCAN+U (U = 1.7 eV on Mn)", "program": "dft", "known_error": "Its classing of a given order agreed with a second analysis for all 137 antiferromagnets in our tests, so it is as sure as the calculated order and structure."}, "notes": ["These values belong to the calculated collinear order, which may well not be the real one, and another order would have others.", "The values leave out spin–orbit coupling.", "The remaining notes are on the crystal's structure and ground state.", "In our tests on oxides, the gap in r²SCAN with a U missed measured ones by 0.5 eV on average, and was about as often too wide as too narrow.", "r²SCAN+U can choose the wrong magnetic order, or give one to a crystal that really has none."], "caution": "The crystal's structure or ground state is in some doubt; see the notes after the results.", "values": {"is_altermagnet": false, "largest_spin_moment_within_a_sphere_μB": 2.56}, "structure": {"cell": {"a": 4.956, "c": 9.423}, "sites": [["Bi", "1a", 0, 0, 0], ["Bi", "1b", 0, 0, 0.5], ["Mn", "4h", "1/3", "2/3", 0.2579], ["O", "6k", 0.3538, 0, 0.3701], ["O", "6k", 0.3807, 0, 0.8508]], "relaxed_in": "r²SCAN+U (U = 1.7 eV on Mn)", "starting_structure": "a calculated one from the Alexandria database"}, "ground_state": {"method": "r²SCAN+U", "program": "dft", "energy_above_hull_meV_per_atom": 0, "magnetic_order": "antiferromagnetic"}, "notes_on_the_results": {"notes": ["In the calculated order, spins are parallel out to 2.86 Å, and opposed in all of the Mn–Mn pairs at 4.56 Å and in none at 4.86 Å. The real crystal's pattern can be another.", "It isn't an altermagnet, since a translation takes one spin's atoms to the other's, which makes the two spins' bands the same at every k-point. None of the orders that were searched is one.", "The remaining notes are on the crystal's structure and ground state.", "The crystal's relaxation began in space group P-31m with 9 atoms in the primitive cell, and didn't keep that symmetry.", "Against the structure on which the magnetic orders were first compared, the lowest one's relaxation shifts atoms by up to 0.12 Å.", "The ground state's band edges weren't searched for again with spin–orbit coupling, so its gap with that may be too wide."]}}